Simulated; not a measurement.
{"formula": "TbAl2", "space_group": "Fd-3m", "property": "Bader charges", "method": {"name": "r²SCAN, with Bader's analysis of the density", "program": "our DFT code", "known_error": "In our tests on ten compounds of lanthanides with 4f in the core, our DFT code's charge on the lanthanide was 0.03 to 0.08 e higher than VASP's, and no other element's differed by more."}, "notes": ["A Bader charge is not an oxidation state: in a salt it's usually smaller, and in an alloy it also counts how the atoms share the space.", "Our own script averages the atoms' charges, and gives any maximum of the density on a bond between two like atoms of a non-metal or metalloid to those atoms.", "Electrons between the atoms, as in an electride, count as an atom's unless the density has a maximum there.", "The remaining notes are on the crystal's structure and ground state.", "Tb is calculated as trivalent, with its 4f electrons held in the core, so their moment and levels are left out. Its PAW file is pslibrary's, regenerated with an added f projector that was set by agreement with VASP."], "values": {"mean_charges_e": {"Tb": 1.22, "Al": -0.61}, "mean_basin_volumes_Å3": {"Tb": 18.8, "Al": 20.9}}, "structure": {"origin_choice": 2, "cell": {"a": 7.854}, "sites": [["Tb", "8a", 0.125, 0.125, 0.125], ["Al", "16d", 0.5, 0.5, 0.5]], "relaxed_in": "r²SCAN", "starting_structure": "a calculated one from the Materials Project"}, "ground_state": {"method": "r²SCAN", "program": "our DFT code", "energy_above_hull_meV_per_atom": 0, "magnetic_order_without_4f_moments": "none"}, "notes_on_the_results": {"notes": ["The remaining notes are on the crystal's structure and ground state.", "An estimate puts this formula's other structure higher. It rests on a stored DFT result in VASP's r²SCAN+rVV10, shifted by a fit to the scale of our DFT code's r²SCAN. Only the shift depends on a structure that a learned potential relaxed."]}, "run_times": {"this_property": ["Our DFT code, r²SCAN single point with Bader charges (6 atoms, 9×9×9 k-mesh): 11 s on 4 vCPUs (AMD EPYC)."]}}